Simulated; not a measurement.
{"material": "amorphous SiO₂/largely crystalline HfO₂ with an oxide layer of 75% Mg and 25% W", "family": "dipole layers between amorphous silica and largely crystalline hafnia", "design": {"dopant": "Mg", "codopant": "W", "share": 25}, "added_cations_1e14_per_cm2": {"Mg": 5.44, "W": 1.81}, "method": "Learned potentials made this structure. NEP89 quenched the two films, and PET-MAD relaxed them, and then, with every mass set to 25 u, melted the middle of the stack at 5000 K, held it at 3200 K for 4.5 ps, cooled it to 1400 K in 9 ps and then to 100 K, and relaxed it. r²SCAN at 500 eV (PAW, Γ point, dipole correction) then relaxed it for up to 12 steps, towards 0.12 eV/Å. Atoms tagged 0 stayed where the potentials put them, and those tagged 2 moved as one body. The undoped stacks' and crystalline oxides' values were calculated beforehand in the DFT code, with the same PAW files. A threshold shift is the vacuum step of a blank, which is the same stack with a layer of HfO₂, less this stack's.", "check_against_measurements": "This method missed its check: for six elements, differences between mean shifts were 0.32 V off, where 0.25 was allowed and predicting no change gives 0.44. That supports a large change's direction, and not its size. The other quantities are unchecked. No measured shift was compared for W.", "limits": "There is no silicon channel, gate metal or fixed charge, and the layer was put at the interface by hand. The potentials have no explicit long-range electrostatics. PET-MAD's energies favour large dipoles more than r²SCAN's do, so it probably exaggerates differences between layers. The slab's free faces can set its gap. The melt's height is fixed by an assumed volume for each oxide, which the added thickness mostly repeats.", "note": "This is one small glass. Its step scatters from glass to glass by 0.6 to 1.2 V, depending on the layer, so only the mean of many is a prediction. A state's shares are as the DFT code divides it among the atoms, and another division would give other shares.", "zero_of_the_shifts": "The blank only adds HfO₂ to HfO₂, which should shift nothing, yet its vacuum step lies 0.26 ± 0.05 V from that of the stack with no layer, for an unknown cause. So the zero of these shifts is unsure by about that much, and those from the blank were mostly more negative than the measured ones. This layer's mean shift is negative from the blank and positive from the stack with no layer, so the calculation doesn't show which way it moves a threshold.", "threshold_shift_of_all_cells_V": {"mean": -0.252, "standard_error": 0.067, "cells": 127, "mean_from_the_stack_with_no_layer": 0.016}, "r2SCAN": {"vacuum_step_hafnia_less_silica_eV": -0.582, "slab_gap_eV": 3.057, "highest_filled_state_shares": {"Si": 0.0, "O": 0.94, "Hf": 0.06, "Mg": 0.0, "W": 0.0}, "lowest_empty_state_shares": {"Si": 0.0, "O": 0.39, "Hf": 0.07, "Mg": 0.01, "W": 0.54}, "threshold_shift_V": -0.579, "largest_force_left_eV_per_angstrom": 0.073, "dopants": {"Mg": {"effective_coordination_number": 4.25, "oxygen_bond_angstrom": 2.023, "share_of_its_oxygens_on_Si": 0.39, "share_of_its_oxygens_on_Hf": 0.57}, "W": {"effective_coordination_number": 4.27, "oxygen_bond_angstrom": 1.808, "share_of_its_oxygens_on_Si": 0.0, "share_of_its_oxygens_on_Hf": 0.78}}, "Si_O_Si_bridges": 44, "oxygens_on_one_Si": 8, "O_O_bonds": 0}, "structure_from_the_learned_potentials": {"cell_angstrom": [10.5, 10.5, 29.0], "elements": "Si Si O O Si O Si O Si Si O O O O O O Si O O Si O O Si O O O O O Si O O O O Si O O Si Si O O Si O Si Si O O Si Si O O O O O O Si O O O O O O O Si O O Si O Si Si O O Si O O O O O O Hf O Hf O O O Hf O O O O O O O Hf O O Hf O O O Hf O Hf Hf Hf Hf O Hf O Hf Hf O Hf O O O O O Hf O O Hf Hf O O Hf Hf O O O O O O O O O Hf Hf O O O Hf O Hf Hf O Mg O Mg O Mg O W O O O W O O Mg Mg O O O Mg", "tags": "01010000111000011101111001001111111001100001110001010110001110011110111022211112211121111122122211112122122121122121211221212111121112221121111211111111111111111111", "positions_angstrom": [[4.026, 0.804, 6.131], [7.966, 3.725, 11.726], [7.85, 9.579, 5.285], [5.523, 7.031, 12.256], [6.425, 9.243, 6.043], [7.815, 1.216, 8.499], [9.622, 6.257, 5.96], [5.628, 2.714, 8.778], [4.927, 7.956, 11.073], [2.536, 2.642, 10.731], [1.293, 5.791, 11.587], [0.784, 2.546, 5.44], [5.471, 4.987, 5.491], [0.204, 5.222, 5.26], [9.85, 6.064, 7.579], [3.345, 7.498, 10.847], [6.879, 2.059, 9.588], [1.826, 10.003, 9.587], [6.724, 6.075, 7.552], [6.517, 6.359, 9.153], [10.272, 4.627, 9.721], [3.582, 3.781, 10.268], [0.28, 4.552, 11.264], [9.876, 7.841, 5.613], [8.093, 5.905, 5.451], [5.706, 7.724, 9.67], [2.8, 4.302, 5.379], [1.184, 4.244, 7.453], [5.982, 5.702, 13.029], [6.218, 1.161, 10.774], [1.636, 6.289, 9.036], [2.197, 1.958, 9.303], [8.167, 2.525, 12.69], [4.682, 4.006, 9.083], [5.499, 5.224, 9.68], [3.598, 0.368, 7.664], [8.024, 10.09, 8.408], [1.909, 6.873, 10.536], [7.135, 5.961, 14.216], [4.524, 2.376, 5.975], [1.084, 0.961, 5.743], [5.212, 10.276, 5.659], [9.383, 9.387, 5.855], [8.729, 9.438, 11.479], [9.311, 4.743, 11.954], [3.105, 1.678, 11.888], [1.238, 4.073, 5.841], [2.177, 0.593, 8.453], [4.113, 4.438, 7.632], [5.812, 0.885, 13.555], [6.049, 7.687, 5.644], [5.093, 9.486, 11.619], [2.629, 0.649, 5.263], [8.31, 9.304, 9.831], [6.08, 0.216, 12.11], [6.734, 9.429, 7.645], [9.28, 9.691, 7.46], [1.032, 0.646, 7.331], [7.837, 3.21, 10.186], [1.16, 3.234, 11.365], [0.773, 8.062, 10.65], [10.432, 10.447, 5.162], [4.257, 4.004, 6.075], [7.613, 10.153, 12.339], [7.928, 6.258, 9.809], [1.096, 9.652, 10.995], [10.124, 10.268, 11.293], [0.467, 5.274, 8.473], [2.309, 0.848, 13.096], [8.937, 7.914, 11.932], [1.994, 9.916, 12.293], [6.55, 6.152, 5.958], [5.505, 9.783, 23.026], [7.971, 8.364, 21.684], [2.955, 9.907, 23.139], [8.356, 9.773, 15.666], [1.138, 1.187, 17.299], [0.143, 1.139, 21.097], [0.335, 1.664, 15.301], [10.478, 9.935, 23.182], [9.807, 1.36, 22.83], [1.739, 4.65, 17.715], [0.232, 8.214, 21.12], [9.393, 3.193, 18.562], [9.574, 4.698, 22.697], [3.543, 8.29, 17.425], [3.78, 1.217, 17.202], [0.88, 8.72, 17.172], [6.548, 10.134, 19.448], [0.279, 4.787, 21.036], [3.066, 6.564, 23.067], [7.995, 4.512, 21.513], [5.17, 1.36, 18.88], [0.57, 3.023, 22.976], [8.44, 6.39, 23.157], [6.726, 9.968, 21.456], [4.461, 5.113, 17.02], [6.256, 2.911, 15.554], [5.45, 4.776, 21.076], [2.882, 6.366, 17.686], [5.534, 1.308, 21.221], [5.099, 8.252, 18.955], [4.21, 8.246, 22.578], [1.9, 3.019, 21.45], [7.739, 9.858, 17.803], [2.722, 8.274, 21.164], [1.611, 9.97, 21.533], [6.448, 0.937, 17.219], [4.262, 1.06, 22.83], [10.41, 1.242, 18.97], [9.448, 6.416, 19.252], [9.632, 8.039, 22.734], [0.38, 6.45, 23.038], [4.214, 6.416, 19.172], [2.8, 4.812, 21.223], [8.956, 1.013, 17.595], [5.787, 1.75, 23.838], [5.514, 4.691, 19.014], [6.634, 2.874, 18.956], [8.657, 2.97, 23.538], [6.936, 6.338, 21.64], [0.093, 4.748, 18.95], [8.045, 0.88, 22.108], [1.271, 2.827, 19.477], [4.329, 4.947, 22.732], [5.875, 4.841, 15.636], [4.047, 10.077, 19.14], [9.039, 8.113, 17.393], [2.002, 6.34, 15.726], [3.486, 3.024, 22.901], [1.361, 10.038, 19.391], [0.448, 10.135, 15.094], [1.495, 6.705, 19.245], [5.558, 6.776, 23.014], [2.74, 1.156, 21.309], [1.693, 6.474, 21.469], [7.783, 2.667, 17.26], [9.262, 9.832, 19.298], [6.018, 4.303, 23.518], [4.122, 3.117, 19.032], [2.581, 10.086, 17.724], [6.717, 6.391, 19.588], [10.434, 8.185, 18.987], [6.847, 2.817, 22.599], [7.119, 4.843, 17.304], [9.313, 7.395, 10.053], [1.482, 3.326, 15.616], [2.542, 2.818, 17.81], [9.943, 5.337, 16.854], [7.477, 1.821, 14.236], [5.436, 8.301, 20.965], [0.78, 5.028, 15.688], [6.686, 4.663, 12.026], [4.812, 5.063, 13.939], [9.864, 7.581, 14.638], [9.908, 8.861, 15.802], [6.509, 8.195, 17.592], [0.896, 1.588, 13.435], [8.979, 6.393, 13.323], [7.886, 6.56, 18.012], [10.473, 5.156, 14.149], [8.996, 2.376, 15.455], [3.106, 0.733, 14.467], [4.76, 1.274, 15.293]]}, "structure_after_r2SCAN": {"cell_angstrom": [10.5, 10.5, 29.0], "elements": "Si Si O O Si O Si O Si Si O O O O O O Si O O Si O O Si O O O O O Si O O O O Si O O Si Si O O Si O Si Si O O Si Si O O O O O O Si O O O O O O O Si O O Si O Si Si O O Si O O O O O O Hf O Hf O O O Hf O O O O O O O Hf O O Hf O O O Hf O Hf Hf Hf Hf O Hf O Hf Hf O Hf O O O O O Hf O O Hf Hf O O Hf Hf O O O O O O O O O Hf Hf O O O Hf O Hf Hf O Mg O Mg O Mg O W O O O W O O Mg Mg O O O Mg", "tags": "01010000111000011101111001001111111001100001110001010110001110011110111022211112211121111122122211112122122121122121211221212111121112221121111211111111111111111111", "positions_angstrom": [[4.026, 0.804, 6.131], [7.984, 3.693, 11.686], [7.85, 9.579, 5.285], [5.578, 6.991, 12.225], [6.425, 9.243, 6.043], [7.815, 1.216, 8.499], [9.622, 6.257, 5.96], [5.628, 2.714, 8.778], [4.951, 7.915, 11.059], [2.542, 2.63, 10.729], [1.299, 5.77, 11.575], [0.784, 2.546, 5.44], [5.471, 4.987, 5.491], [0.204, 5.222, 5.26], [9.85, 6.064, 7.579], [3.373, 7.449, 10.846], [6.877, 2.049, 9.575], [1.83, 9.98, 9.562], [6.724, 6.075, 7.552], [6.527, 6.346, 9.152], [10.29, 4.612, 9.72], [3.577, 3.776, 10.257], [0.292, 4.527, 11.266], [9.876, 7.841, 5.613], [8.093, 5.905, 5.451], [5.713, 7.712, 9.642], [2.8, 4.302, 5.379], [1.184, 4.244, 7.453], [6.016, 5.658, 13.003], [6.231, 1.116, 10.737], [1.635, 6.286, 9.03], [2.181, 1.953, 9.304], [8.206, 2.473, 12.619], [4.684, 4.003, 9.082], [5.502, 5.219, 9.679], [3.598, 0.368, 7.664], [8.024, 10.09, 8.408], [1.929, 6.851, 10.534], [7.186, 5.895, 14.172], [4.524, 2.376, 5.975], [1.084, 0.961, 5.743], [5.212, 10.276, 5.659], [9.383, 9.387, 5.855], [8.757, 9.408, 11.46], [9.309, 4.724, 11.923], [3.132, 1.657, 11.866], [1.238, 4.073, 5.841], [2.177, 0.593, 8.453], [4.113, 4.438, 7.632], [5.83, 0.839, 13.508], [6.049, 7.687, 5.644], [5.104, 9.446, 11.596], [2.629, 0.649, 5.263], [8.326, 9.296, 9.819], [6.098, 0.168, 12.071], [6.734, 9.429, 7.645], [9.28, 9.691, 7.46], [1.032, 0.646, 7.331], [7.846, 3.202, 10.143], [1.166, 3.21, 11.371], [0.798, 8.04, 10.644], [10.432, 10.447, 5.162], [4.257, 4.004, 6.075], [7.63, 10.115, 12.312], [7.937, 6.244, 9.808], [1.118, 9.627, 10.977], [10.15, 10.242, 11.29], [0.467, 5.274, 8.473], [2.361, 0.793, 13.064], [8.97, 7.885, 11.909], [2.049, 9.872, 12.252], [6.55, 6.152, 5.958], [5.562, 9.628, 22.946], [8.028, 8.208, 21.603], [3.012, 9.751, 23.059], [8.418, 9.613, 15.597], [1.193, 1.048, 17.224], [0.195, 0.994, 21.016], [0.373, 1.546, 15.262], [10.535, 9.779, 23.102], [9.864, 1.205, 22.749], [1.81, 4.502, 17.643], [0.286, 8.055, 21.039], [9.455, 3.049, 18.493], [9.631, 4.542, 22.616], [3.59, 8.144, 17.37], [3.835, 1.09, 17.151], [0.936, 8.602, 17.097], [6.598, 9.982, 19.36], [0.335, 4.635, 20.953], [3.124, 6.409, 22.987], [8.052, 4.356, 21.432], [5.231, 1.219, 18.817], [0.627, 2.868, 22.896], [8.497, 6.234, 23.077], [6.784, 9.813, 21.376], [4.53, 4.958, 16.963], [6.288, 2.795, 15.493], [5.516, 4.617, 20.998], [2.945, 6.214, 17.619], [5.592, 1.152, 21.14], [5.148, 8.109, 18.877], [4.267, 8.091, 22.498], [1.957, 2.864, 21.37], [7.794, 9.713, 17.727], [2.78, 8.118, 21.083], [1.668, 9.814, 21.453], [6.497, 0.793, 17.127], [4.319, 0.905, 22.75], [10.466, 1.1, 18.895], [9.502, 6.269, 19.181], [9.689, 7.884, 22.654], [0.437, 6.294, 22.958], [4.272, 6.263, 19.102], [2.857, 4.656, 21.142], [9.006, 0.877, 17.529], [5.844, 1.595, 23.758], [5.584, 4.545, 18.95], [6.695, 2.726, 18.882], [8.714, 2.814, 23.458], [6.993, 6.183, 21.56], [0.153, 4.606, 18.868], [8.103, 0.724, 22.028], [1.33, 2.674, 19.397], [4.386, 4.792, 22.652], [5.933, 4.722, 15.579], [4.098, 9.939, 19.069], [9.106, 7.968, 17.316], [2.086, 6.2, 15.657], [3.543, 2.869, 22.821], [1.42, 9.894, 19.316], [0.493, 10.025, 15.006], [1.549, 6.559, 19.16], [5.615, 6.621, 22.934], [2.797, 1.0, 21.229], [1.75, 6.318, 21.389], [7.841, 2.53, 17.194], [9.315, 9.678, 19.22], [6.075, 4.147, 23.438], [4.185, 2.974, 18.993], [2.642, 9.943, 17.66], [6.781, 6.234, 19.501], [10.489, 8.036, 18.914], [6.904, 2.662, 22.518], [7.206, 4.7, 17.213], [9.339, 7.368, 10.031], [1.536, 3.194, 15.55], [2.61, 2.678, 17.765], [10.024, 5.192, 16.782], [7.506, 1.764, 14.159], [5.49, 8.148, 20.882], [0.85, 4.899, 15.6], [6.69, 4.603, 11.996], [4.85, 5.01, 13.904], [9.987, 7.445, 14.57], [9.986, 8.733, 15.732], [6.559, 8.05, 17.513], [0.939, 1.512, 13.399], [9.016, 6.329, 13.286], [7.95, 6.424, 17.929], [10.546, 5.024, 14.059], [9.03, 2.262, 15.388], [3.161, 0.64, 14.426], [4.823, 1.161, 15.274]]}, "run_times": ["melt and quench of 2 cells with the learned potential PET-MAD, 64 runs (164 atoms): 1,999 to 5,488 s each on 4 vCPUs (AMD EPYC, Intel Xeon).", "r²SCAN relaxation, 128 runs (164 atoms): 104 to 896 s each on 16 vCPUs (AMD EPYC, Intel Xeon).", "HSE06 single point, 4 runs (164 atoms): 408 to 715 s each on 16 vCPUs (AMD EPYC, Intel Xeon)."]}